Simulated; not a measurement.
{"formula": "Sr2PtIrN2", "space_group": "Pmmm", "property": "plasma frequency and Fermi velocity", "method": {"name": "r²SCAN", "program": "The DFT code and BoltzTraP2 26.3.1", "known_error": "In our tests on 28 metals, its plasma frequencies missed the measured ones by 13% in the median and were mostly too high, most of all in the magnets Fe and FeSn, at 1.7 and 2.6 times the measured."}, "notes": ["BoltzTraP2 interpolated the bands from 774 irreducible k-points. The sums over the Fermi surface are at 300 K, without spin–orbit coupling. The plasma frequency is Drude's, unscreened. All electrons are taken to have one mean free path λ, which isn't calculated. Correlations that make electrons heavier are left out."], "structure": {"cell": {"a": 3.757, "b": 3.818, "c": 7.815}, "sites": [["Sr", "2q", 0, 0, 0.2522], ["Pt", "1f", 0.5, 0.5, 0], ["Ir", "1h", 0.5, 0.5, 0.5], ["N", "1b", 0.5, 0, 0], ["N", "1g", 0, 0.5, 0.5]], "relaxed_in": "r²SCAN", "starting_structure": "a calculated one from the Open Quantum Materials Database"}, "values": {"plasma_frequency_eV": 5.17, "rms_fermi_velocity_1e5_m_per_s": 8.2, "resistivity_times_mean_free_path_1e-16_ohm_m2": 15.5, "lowest_plasma_frequency_eV": 1.39, "highest_plasma_frequency_eV": 6.5, "resistivity_times_mean_free_path_along_best_axis_1e-16_ohm_m2": 10.7, "resistivity_times_mean_free_path_along_worst_axis_1e-16_ohm_m2": 143}, "ground_state": {"method": "r²SCAN", "program": "dft", "energy_above_hull_meV_per_atom": 0, "magnetic_order": "none"}, "notes_on_the_results": {"notes": ["The plasma frequency is 6.50 eV along a, 6.00 along b and 1.39 along c, with a root mean square of 5.17. On their own k-mesh, these sums have 0.28 states per eV and atom at the Fermi level.", "The resistivity times λ is 10.7 × 10⁻¹⁶ Ω m² along b, 10.7 along a and 143 along c, with a harmonic mean of 15.5."]}, "run_times": {"this_property": ["r²SCAN single point with band energies (6 atoms, 384 k-points, bands at 125 k-points): 10 s on 4 vCPUs (AMD EPYC).", "r²SCAN single point with band energies, 4 runs (6 atoms, 384 k-points): from 7 s (bands at 304 k-points) to 11 s (bands at 774 k-points) on 16 vCPUs (AMD EPYC), summing to 37 s.", "BoltzTraP2, band interpolation and Boltzmann transport, 3 runs (6 atoms, 4 bands): from 9 s (125 irreducible k-points) to 13 s (304 irreducible k-points) on 4 vCPUs (AMD EPYC), summing to 33 s.", "Together these used 13 vCPU-minutes."]}}